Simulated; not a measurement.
{"formula": "Rb3GaS3", "space_group": "C2/m", "property": "orbital make-up of the electronic states", "method": {"name": "r²SCAN+rVV10, with Löwdin's projections of the states", "program": "our DFT code", "known_error": "In our tests on 61 crystals, our DFT code and VASP agreed within 0.05 eV on a centre and 1 point on a share nine times in ten, but another choice of orbitals often changes a share by 10 to 60% of itself, and typically moves a centre by 0.1 eV, or by 0.3 for an early metal's d and 0.7 for a metal's p."}, "notes": ["Our DFT code projects the states on free atoms' orbitals, made orthogonal by Löwdin's method, and our own script averages over energy, so counts and shares are approximate.", "A shell's centre is the mean energy of the middle 80% of its filled states, over all its element's atoms, and its marks are the means around their 10% and 90% points. Its count includes its share of the bonds, so a formally empty shell has one too.", "Energies are from the valence-band top, and states are counted down to −17 eV. A shell may have gaps between its marks, so its centre is a mean and needn't be a level. Weight in a distant band can pull a mark far out, and the centre too.", "The shares of the highest filled and the lowest empty state are means over any states that are degenerate with them. Those within 0.3 eV can differ, since a flatter band nearby can outweigh that state.", "These states are calculated without spin–orbit coupling, which would split Rb 4p.", "The remaining notes are on the crystal's structure and ground state.", "The gap in r²SCAN+rVV10 is typically 20 to 30% too narrow, by our tests."], "caution": "Some of these results are doubtful; see the notes after them.", "structure": {"cell": {"a": 8.773, "b": 13.055, "c": 7.757, "beta": 103.11}, "sites": [["Rb", "4g", 0, 0.1774, 0], ["Rb", "4h", 0, 0.2527, 0.5], ["Rb", "4i", 0.3879, 0, 0.1501], ["Ga", "4i", 0.1657, 0, 0.6503], ["S", "4i", 0.1008, 0, 0.3386], ["S", "8j", 0.2105, 0.3582, 0.2264]], "relaxed_in": "r²SCAN+rVV10", "starting_structure": "a calculated one, made by putting other elements into a structure from the Materials Project or the Crystallography Open Database and relaxing it with the learned potential PET-OMat"}, "values": {"filled_shells": {"Rb 4p": {"electrons_per_atom": 6.0, "centre_eV": -10.21, "lower_mark_eV": -10.8, "upper_mark_eV": -9.9}, "Ga 4s": {"electrons_per_atom": 1.0, "centre_eV": -6.75, "lower_mark_eV": -12.5, "upper_mark_eV": -4.4}, "Ga 4p": {"electrons_per_atom": 1.8, "centre_eV": null, "lower_mark_eV": null, "upper_mark_eV": -1.5}, "S 3p": {"electrons_per_atom": 5.0, "centre_eV": -1.03, "lower_mark_eV": -3.5, "upper_mark_eV": -0.2}}, "shares_within_0.3_eV_of_the_valence_band_top_percent": {"S 3p": 96, "the rest": 4}, "shares_within_0.3_eV_of_the_conduction_band_bottom_percent": {"S 3p": 8, "Ga 4s": 5, "Ga 4p": 1, "the rest": 86}, "shares_of_the_highest_filled_state_percent": {"S 3p": 98, "the rest": 2}, "shares_of_the_lowest_empty_state_percent": {"Ga 4s": 5, "S 3p": 5, "Ga 4p": 1, "the rest": 90}}, "ground_state": {"method": "r²SCAN+rVV10", "program": "our DFT code", "energy_above_hull_meV_per_atom": 0, "magnetic_order": "none"}, "notes_on_the_results": {"notes": ["Part of Ga 4p lies far down, among the s bands, which pull its lower mark down to −11.6 eV, and can pull its centre too, which comes out at −5.34 eV, so neither is given as a value.", "The highest energy at which Rb 4p holds most of the states is −9.65 eV, and the next band begins 4.55 eV above that.", "The rest of the states lies in shells that aren't named, such as most elements' outer s, or in no orbital, as between the atoms. At the conduction-band bottom it is so large that the named shells are a poor description. Most metals' empty p shells aren't projected on, so their neighbours' counts and shares take in part of that weight."]}, "run_times": {"this_property": ["Our DFT code, r²SCAN+rVV10 single point with density of states (14 atoms, 4×4×4 k-mesh, 8×8×8 k-mesh for the density of states): 62 s on 16 vCPUs (Intel Xeon)."]}}